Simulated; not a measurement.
{"formula": "Nb5VMo4", "space_group": "P4/mmm", "property": "plasma frequency and Fermi velocity", "method": {"name": "r²SCAN", "program": "The DFT code and BoltzTraP2 26.3.1", "known_error": "In our tests on 28 metals, its plasma frequencies missed the measured ones by 13% in the median and were mostly too high, most of all in the magnets Fe and FeSn, at 1.7 and 2.6 times the measured."}, "notes": ["BoltzTraP2 interpolated the bands from 2772 irreducible k-points. The sums over the Fermi surface are at 300 K, without spin–orbit coupling. The plasma frequency is Drude's, unscreened. All electrons are taken to have one mean free path λ, which isn't calculated. Correlations that make electrons heavier are left out.", "These are the figures of the magnetic order that is given, and can change much with that order.", "The remaining notes are on the crystal's structure and ground state.", "r²SCAN can give a metal moments that are too large, or that the real one lacks, and can choose the wrong order."], "structure": {"cell": {"a": 3.217, "c": 16.012}, "sites": [["Nb", "1a", 0, 0, 0], ["Nb", "2g", 0, 0, 0.2006], ["Nb", "2g", 0, 0, 0.4], ["V", "1d", 0.5, 0.5, 0.5], ["Mo", "2h", 0.5, 0.5, 0.1005], ["Mo", "2h", 0.5, 0.5, 0.3021]], "relaxed_in": "r²SCAN", "starting_structure": "a calculated one from the Alexandria database"}, "values": {"plasma_frequency_eV": 5.44, "rms_fermi_velocity_1e5_m_per_s": 5.0, "resistivity_times_mean_free_path_1e-16_ohm_m2": 9.22, "lowest_plasma_frequency_eV": 4.23, "highest_plasma_frequency_eV": 5.95, "resistivity_times_mean_free_path_along_best_axis_1e-16_ohm_m2": 7.7, "resistivity_times_mean_free_path_along_worst_axis_1e-16_ohm_m2": 15.3}, "ground_state": {"method": "r²SCAN", "program": "dft", "energy_above_hull_meV_per_atom": 26, "magnetic_order": "antiferromagnetic"}, "notes_on_the_results": {"notes": ["The plasma frequency is 5.95 eV in the ab plane and 4.23 along c, with a root mean square of 5.44. On their own k-mesh, these sums have 0.75 states per eV and atom at the Fermi level.", "The resistivity times λ is 7.70 × 10⁻¹⁶ Ω m² in the ab plane and 15.3 along c, with a harmonic mean of 9.22."]}, "run_times": {"this_property": ["r²SCAN single point with band energies, 21 runs (20 atoms, 256 k-points, spin-polarised): from 39 s (bands at 30 k-points) to 2.7 min (bands at 320 k-points) on 16 vCPUs (AMD EPYC), summing to 32 min.", "BoltzTraP2, band interpolation and Boltzmann transport, 6 runs (20 atoms): from 8 s (44 bands, 30 irreducible k-points) to 96 s (44 bands, 2,772 irreducible k-points) on 4 vCPUs (AMD EPYC), summing to 2.7 min.", "Together these used 8.8 vCPU-hours."]}}